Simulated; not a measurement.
{"formula": "Nb4Mo3Cr", "space_group": "P4/mmm", "property": "relaxed structure and formation energy", "method": {"name": "r²SCAN", "program": "dft", "known_error": "On magnetic metals in our tests, it missed measured formation enthalpies by 0.08 eV per atom and volumes by 2% on average. Its competing phases and elements may have used any of our builds. Put on one zero, their energies agreed within 0.13 meV per atom in nine of ten, but about one magnetic run in fifty ended in another state."}, "notes": ["A learned potential took the relaxation's first steps, and DFT finished it. No distortion of lower symmetry was looked for, except any that an order of spins or orbitals brings, so the crystal may be unstable against one.", "The hull is built from a list of measured and predicted phases of these elements, in the same method. Most of those were relaxed by a learned potential and then loosely by DFT, which in a few left the potential's cell as it was.", "In our tests the cohesive energies of 22 transition metals missed by 0.4 eV per atom on average, and a compound carries its elements' errors in proportion.", "The states at the Fermi level are averaged over about 0.1 eV.", "A label such as Nb1 counts that element's sites, in the structure's order.", "The formation energy is relative to bcc Nb, bcc Mo and antiferromagnetic bcc Cr.", "Our list of phases has no other structure of this formula, so none was compared.", "r²SCAN puts the magnetic metals Cr, Fe and Co too low in energy beside many of their compounds, so one that has been made can seem unstable, most of all where that element is among its competing phases. In our tests, the formation energies of CoSb, Co₂P, Zr₂Co, HfCo₂, FeGe, FeSi and Cr₃Si lay about 0.1 to 0.2 eV per atom above measured ones, but those of Pt's alloys with Cr or Fe (CrPt₃, FePt, FePt₃ and Fe₃Pt) lay about as far below.", "r²SCAN can give a metal moments that are too large, or that the real one lacks, and can choose the wrong order."], "values": {"formation_energy_eV_per_atom": -0.039, "energy_above_hull_meV_per_atom": 68, "cohesive_energy_eV_per_atom": 5.8, "band_gap_eV": 0.0, "states_at_fermi_level_per_eV_per_atom": 0.72, "unenhanced_sommerfeld_coefficient_mJ_per_K2_per_mol_of_atoms": 1.7, "density_g_per_cm3": 9.07, "volume_Å3_per_atom": 16.28, "magnetic_order": "antiferromagnetic", "kind_of_order_is_decided_in_this_method": true, "net_moment_μB_per_formula_unit": 0.0, "dimensions_of_bonding": 3, "is_polar": false, "nearest_neighbours_Å": {"Nb–Cr": 2.73, "Nb–Mo": 2.77}, "neighbours": {"Nb1": "8 Mo at 2.78 Å and 6 Nb (4 at 3.19, 1 at 3.22 and 1 at 3.24 Å)", "Nb2": "4 Cr at 2.73 Å, 4 Mo at 2.77 Å and 6 Nb (1 at 3.08, 4 at 3.19 and 1 at 3.22 Å)", "Mo1": "8 Nb at 2.78 Å and 6 Mo (4 at 3.19 and 2 at 3.24 Å)", "Mo2": "8 Nb (4 at 2.77 and 4 at 2.78 Å), 1 Cr at 3.15 Å and 5 Mo (4 at 3.19 and 1 at 3.24 Å)", "Cr": "8 Nb at 2.73 Å, 2 Mo at 3.15 Å and 4 Cr at 3.19 Å"}, "lowest_mixture_of_other_formulas": [{"formula": "Nb5Mo4", "space_group": "P-3m1", "share_of_atoms": 0.562, "formation_energy_eV_per_atom": -0.125, "structure_is_by_analogy": true}, {"formula": "Nb3Mo2", "space_group": "I4/mmm", "share_of_atoms": 0.312, "formation_energy_eV_per_atom": -0.117, "structure_is_from": "Alexandria"}, {"formula": "Cr", "share_of_atoms": 0.125}], "energy_above_that_mixture_meV_per_atom": 68}, "structure": {"cell": {"a": 3.194, "c": 12.77}, "sites": [["Nb", "2g", 0, 0, 0.1269], ["Nb", "2g", 0, 0, 0.3793], ["Mo", "1c", 0.5, 0.5, 0], ["Mo", "2h", 0.5, 0.5, 0.2535], ["Cr", "1d", 0.5, 0.5, 0.5]], "relaxed_in": "r²SCAN", "before_relaxation": {"source": "a calculated one from the Alexandria database", "space_group": "P4/mmm", "cell": {"a": 3.207, "c": 12.807}, "sites": [["Nb", "2g", 0, 0, 0.1271], ["Nb", "2g", 0, 0, 0.3805], ["Mo", "1c", 0.5, 0.5, 0], ["Mo", "2h", 0.5, 0.5, 0.2539], ["Cr", "1d", 0.5, 0.5, 0.5]]}}, "run_times": {"relaxation_and_ground_state": ["The learned potential PET-OMat, first guess at the structure, which DFT may not use (8 atoms): 7 s on 4 vCPUs (Intel Xeon).", "r²SCAN single point, 10 runs: from 9 s (8 atoms, 256 k-points, light settings) to 38 s (16 atoms, 128 k-points, spin-polarised, light settings) on 4 vCPUs (AMD EPYC), summing to 4.1 min.", "r²SCAN single point, 7 runs (spin-polarised): from 13 s (16 atoms, 128 k-points, light settings) to 65 s (16 atoms, 320 k-points) on 16 vCPUs, summing to 3.7 min.", "r²SCAN relaxation, 9 runs: from 9 s (8 atoms, 676 k-points, 4 steps) to 3.8 min (16 atoms, 320 k-points, spin-polarised, 7 steps) on 16 vCPUs (AMD EPYC), summing to 7.0 min.", "r²SCAN relaxation (8 atoms, 256 k-points, 5 steps): 20 s on 4 vCPUs (AMD EPYC).", "r²SCAN single point, 2 runs (spin-polarised, light settings): 33 s (8 atoms, 256 k-points) and 53 s (16 atoms, 128 k-points) on 4 vCPUs (AMD EPYC).", "r²SCAN relaxation (16 atoms, 128 k-points, spin-polarised, 6 steps): 84 s on 16 vCPUs (AMD EPYC).", "r²SCAN single point with band energies (16 atoms, 338 k-points, bands at 120 k-points, spin-polarised): 45 s on 16 vCPUs (AMD EPYC).", "Together these used 3.8 vCPU-hours."]}}